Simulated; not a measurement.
{"formula": "CaLa2Bi3", "space_group": "Immm", "property": "relaxed structure and formation energy", "method": {"name": "r²SCAN+rVV10", "program": "our DFT code"}, "notes": ["A learned potential took the relaxation's first steps, and DFT finished it. No distortion of lower symmetry was looked for, except any that an order of spins or orbitals brings, so the crystal may be unstable against one.", "The hull is built from a list of measured and predicted phases of these elements, in the same method. Most of those were relaxed by a learned potential and then loosely by DFT, which in a few left the potential's cell as it was.", "Without spin–orbit coupling, which lowers free atoms of Tl, Pb, Bi and Po, the cohesive energy is too high.", "The states at the Fermi level are averaged over about 0.1 eV.", "A label such as Bi1 counts that element's sites, in the structure's order.", "The formation energy is relative to fcc Ca, double hcp La and rhombohedral Bi.", "Our list of phases has no other structure of this formula, so none was compared."], "caution": "Some of these results are doubtful; see the notes after them.", "structure": {"cell": {"a": 4.671, "b": 6.588, "c": 13.934}, "sites": [["Ca", "2a", 0, 0, 0], ["La", "4i", 0, 0, 0.3337], ["Bi", "2d", 0.5, 0, 0.5], ["Bi", "4j", 0.5, 0, 0.1674]], "relaxed_in": "r²SCAN+rVV10", "before_relaxation": {"source": "a calculated one from the Alexandria database", "space_group": "Immm", "cell": {"a": 4.696, "b": 6.627, "c": 14.054}, "sites": [["Ca", "2a", 0, 0, 0], ["La", "4i", 0, 0, 0.3341], ["Bi", "2d", 0.5, 0, 0.5], ["Bi", "4j", 0.5, 0, 0.1686]]}}, "values": {"formation_energy_eV_per_atom": -1.101, "energy_above_hull_meV_per_atom": 82, "cohesive_energy_eV_per_atom": 4.15, "band_gap_eV": 0.0, "states_at_fermi_level_per_eV_per_atom": 0.73, "unenhanced_sommerfeld_coefficient_mJ_per_K2_per_mol_of_atoms": 1.72, "density_g_per_cm3": 7.32, "volume_Å3_per_atom": 35.73, "magnetic_order": "none", "formation_energy_with_spin_orbit_eV_per_atom": -1.134, "band_gap_with_spin_orbit_eV": 0.0, "states_at_fermi_level_with_spin_orbit_per_eV_per_atom": 0.46, "dimensions_of_bonding": 3, "is_polar": false, "nearest_neighbours_Å": {"Ca–Bi": 3.29, "La–Bi": 3.29}, "neighbours": {"Ca": "6 Bi (2 at 3.29 and 4 at 3.30 Å) [octahedron]", "La": "6 Bi at 3.29 Å [octahedron]", "Bi1": "4 La at 3.29 Å and 2 Ca at 3.29 Å", "Bi2": "4 La at 3.29 Å and 2 Ca at 3.30 Å"}, "lowest_mixture_of_other_formulas": [{"formula": "LaBi", "space_group": "Fm-3m", "share_of_atoms": 0.636, "formation_energy_eV_per_atom": -1.305, "structure_is_from": "the Materials Project"}, {"formula": "Ca11Bi10", "space_group": "I4/mmm", "share_of_atoms": 0.318, "formation_energy_eV_per_atom": -0.98, "structure_is_from": "the Materials Project"}, {"formula": "LaBi2", "space_group": "C2/m", "share_of_atoms": 0.045, "formation_energy_eV_per_atom": -0.887, "structure_is_from": "our own calculations"}], "energy_above_that_mixture_meV_per_atom": 82}, "notes_on_the_results": {"notes": ["The values with spin–orbit coupling rest on a further run, with no atom moved. All the others leave it out. In our tests on six compounds, our DFT code and VASP differed by 0.01 eV per atom on average in the coupling's effect on the formation energy. The coupling's change in the states at the Fermi level is only rough, above all near a band's edge, since its tetrahedra aren't corrected for the bands' curvature.", "No lower state came from starting with parallel spins.", "Spin–orbit coupling's change in the states at the Fermi level is so large that it may come from a sharp peak in the density of states, and is then unreliable."], "on_the_method": {"known_error": "On compounds with a large volume per atom in our tests, it missed measured formation enthalpies by 0.06 eV per atom and volumes by 1.7% on average. Its competing phases and elements may have used any of our builds. Put on one zero, their energies agreed within 0.13 meV per atom in nine of ten, but about one magnetic run in fifty ended in another state."}}, "run_times": {"relaxation_and_ground_state": ["The learned potential PET-MAD, first guess at the structure, which DFT may not use (6 atoms): 12 s on 4 vCPUs (Intel Xeon).", "Our DFT code, r²SCAN+rVV10 single point, 4 runs (6 atoms): from 5 s (144 k-points, light settings) to 9 s (48 k-points, spin-polarised) on 4 vCPUs (AMD EPYC), summing to 28 s.", "Our DFT code, r²SCAN+rVV10 relaxation, 2 runs (6 atoms): 9 s (200 k-points, 6 steps) and 16 s (432 k-points, 5 steps) on 16 vCPUs.", "Our DFT code, r²SCAN+rVV10 single point with band energies (6 atoms, 192 k-points, bands at 175 k-points): 10 s on 16 vCPUs (AMD EPYC).", "Our DFT code, r²SCAN+rVV10 single point with density of states (6 atoms, 135 k-points, 1,080-point k-mesh for the density of states): 9 s on 16 vCPUs (Intel Xeon).", "Our DFT code, r²SCAN+rVV10+SOC single point with density of states (6 atoms, 135 k-points, 1,080-point k-mesh for the density of states): 25 s on 16 vCPUs (AMD EPYC).", "Together these used 21 vCPU-minutes."]}}